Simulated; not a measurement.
{"stack_from_the_bottom_up": "Ru(0001) | 6 atomic planes of Ta-terminated Ta2N(0001) | Ru(0001)", "subject": "The electrical resistance and the adhesion of a thin crystalline layer between two conductors, as at the floor of a via in a chip's wiring.", "series": ["Conductors on both sides of 6 atomic planes of Ta-terminated Ta2N(0001) (what changes is the conductor, and with it the match of the lattices)", "Liners between two crystals of Ru(0001) (what changes is the liner, which is one sheet, a film of about 1 nm, or a few such films)"], "method": {"structure": "Plane-wave PAW r²SCAN in our DFT code, at 0 K, with a smooth cutoff centred on 510 eV and no spin–orbit coupling. The slab has 132 atoms and 57 Å², with vacuum beyond it and a dipole correction. Its crystals share one plane lattice, at which each bulk was relaxed along the normal. Each lead's outer planes keep that bulk's spacing, and the upper ones move as one block. The rest was relaxed with 12 k-points in the plane and 0.2 eV of Gaussian smearing, without spin.", "search": "The learned potentials PET-MAD-XS and PET-MAD proposed forms, in 360 relaxations and short anneals. Those varied each crystal's translation and twin, and the number of each lead's atoms at its face (by whole formula units), which come from or go to its bulk. 2 of 2 independent searches ended within 0.01 J/m² of PET-MAD's lowest. r²SCAN relaxed 3 forms, and the lowest that kept both leads' crystals whole is given. The faces, their terminations and orientation, and the repeat were chosen, and not searched. The interfaces were kept sharp, so mixing and reaction weren't tried.", "resistance": "Landauer transmission at zero bias between two semi-infinite perfect crystals, from plane-wave PAW DFT in our DFT code, in r²SCAN, PBEsol and LAK (the meta-GGA of Lebeda, Aschebrock and Kümmel), all on one structure. The junction's potential comes from a slab of 231 atoms, with about 15 Å or more of each crystal, k-points that span 38 Å or more, a Gaussian smearing of 0.1 eV and no search for lower electronic states. Each crystal's potential comes from a bulk run of its own. The plane waves fade out smoothly around 510 eV in r²SCAN, 480 eV in PBEsol and 570 eV in LAK. The conductance per area, G, is averaged over the electrons' energies at 300 K, with the atoms at rest, and is summed over 100 inequivalent k-points in r²SCAN, on a fixed mesh of 14×14. With G₁ and G₂ the perfect crystals' ballistic conductances, the specific resistance is 1/G − (1/G₁ + 1/G₂)/2, a formula that takes the arriving electrons' directions to be randomised. 1 fΩ m² is 10⁻¹⁵ Ω m².", "adhesion": "The work of adhesion parts two materials. A bare lead is left with a perfect, pure face, for which any atoms come from or go to its bulk, and a film stays on its other side. The stack has the same layers from both ends, so only its upper side was parted. Each half keeps the stack's plane lattice, and was shaken and relaxed by r²SCAN, with no search for reconstructions. The energies are single points with 28 k-points and 0.15 eV of smearing, extrapolated to none, each with a search for lower electronic states, which tries other magnetic orders in r²SCAN only. PBEsol and RPBE use r²SCAN's structures, scaled evenly to their own mean volume of the two leads."}, "checks_and_errors": {"resistance": "This method missed its lab check. On sharp joins of 27 pairs of elemental metals, the main method differed from the resistances measured in cold, mostly sputtered multilayers by a factor of 1.8 on average, with 16 too high, and several off by over threefold. A magnet counted by a quarter of the sum of its two spins' resistances. Without the 4 pairs that mix most in those samples the mean factor was 1.6. Where two pairs' measurements differ by over 75%, it ordered them rightly 83% of the time. Through a layer of h-BN it was many orders of magnitude under the one measurement, whose transferred sheet may not have been in clean contact. We found no usable measurement for a conducting liner, a residue or a compound's join. As a second code, SIESTA with TBtrans repeated 88 of our smaller junctions in PBEsol, on the same structures and by the same formula. Of those, 53 had a liner or residue, and 81 were drawn at random. It gave no result on 2 more. It hadn't finished 2 more. Our DFT code's whole resistance differed from SIESTA's by a median 1.9%, and by at most 17%.", "adhesion": "Works of adhesion missed our lab check, on 12 similar pairs, nearly all with Cu. Clean cells at 0 K differed from the measurements, most of which were made hot, by 99% of their size on average (10 too high).", "our_tests_of_these_stacks": "In 12 stacks, longer leads with refined k-points moved the resistance by under 4%, but by 9% through graphene. In eight, denser k-points moved the work by under 1%. Relaxing 4 Å more of each lead moved the work by up to 3%, and the resistance by up to 4% in six joins and by 5, 9 and 21% through three crystalline films. In 11 such stacks drawn at random, a search of twice the effort from another seed found a form over 0.01 J/m² lower once, by 0.08 J/m². The match matters more: Mo(001) | TiN(001) | Mo(001) had about three times the resistance and twice the adhesion with Mo[100] along TiN[110], atom for atom, as with their cube axes aligned, at 8:9 cells.", "limits": "The film has no vacancies or grain boundaries, and its atoms are at rest, so it lacks a real film's own resistivity, and its resistance needn't rise with its thickness. A real liner is often amorphous, off its formula or oxidised. A small repeat has no widely spaced misfit dislocations, and fixes the crystals' orientation and strain."}, "layers_in_r²SCAN": {"lower Ru": {"crystal": "hcp", "surface_cells": 9, "principal_strains_in_the_plane_percent": [0.1, 0.1], "strain_along_the_normal_percent": 0.0}, "Ta2N": {"crystal": "anti-CdI2 type", "surface_cells": 7, "principal_strains_in_the_plane_percent": [-0.2, -0.2], "height_from_its_lowest_atom_to_its_highest_A": 7.53, "mean_and_largest_distance_of_an_atom_from_its_crystal's_site_A": [0.05, 0.12], "least_angle_between_its_closest_rows_of_metal_atoms_and_those_of_the_crystal_below_deg": 19}, "upper Ru": {"crystal": "hcp", "surface_cells": 9, "principal_strains_in_the_plane_percent": [0.1, 0.1], "strain_along_the_normal_percent": 0.0, "least_angle_between_its_closest_rows_of_metal_atoms_and_those_of_the_crystal_below_deg": 19}, "atoms_added_to_the_lower_and_the_upper_lead's_perfect_face": [0, 0]}, "resistance": {"by_method": {"r²SCAN": {"specific_resistance_fOhm_m2": 1.45, "conductance_per_fOhm_m2": 0.4891, "perfect_crystal's_ballistic_conductance_per_fOhm_m2": 1.7, "percent_of_channels_reflected": 71.2, "change_in_the_resistance_on_every_other_k_point_percent": 0.6}, "PBEsol": {"specific_resistance_fOhm_m2": 1.38, "conductance_per_fOhm_m2": 0.5061, "perfect_crystal's_ballistic_conductance_per_fOhm_m2": 1.69, "percent_of_channels_reflected": 70.0, "change_in_the_resistance_on_every_other_k_point_percent": 0.5}, "LAK": {"specific_resistance_fOhm_m2": 1.5, "conductance_per_fOhm_m2": 0.4796, "perfect_crystal's_ballistic_conductance_per_fOhm_m2": 1.71, "percent_of_channels_reflected": 71.9, "change_in_the_resistance_on_every_other_k_point_percent": 0.9}}, "range_across_methods_as_percent_of_their_mean": 8.0, "what_it_adds_to_a_via_of_10_by_10_nm_in_r²SCAN_ohm": 14.5}, "adhesion": {"Ta2N | upper Ru": {"work_of_adhesion_J_m2": {"r²SCAN": 5.54, "PBEsol": 5.74, "RPBE": 4.79}, "work_functions_of_the_parted_faces_in_r²SCAN_eV": {"lower half": 4.92, "upper half": 4.96}}}, "other_low_forms": [{"r²SCAN_energy_over_the_given_form_J_m2": 0.001, "r²SCAN_specific_resistance_fOhm_m2": 1.41}], "with_copper_for_comparison": {"Cu(111) | 6 atomic planes of Ta-terminated Ta2N(0001) | Cu(111)": {"specific_resistance_fOhm_m2": {"r²SCAN": 1.85, "PBEsol": 1.7, "LAK": 1.87}, "work_of_adhesion_J_m2": {"r²SCAN": 3.95, "PBEsol": 4.19, "RPBE": 3.22}}}, "bonds_and_charges_in_r²SCAN": {"lower Ru | Ta2N": {"spacing_of_the_two_first_layers_A": 2.25, "their_ranges_of_heights_A": [0.13, 0.03], "pairs_of_the_two_materials": {"Ru-N": {"shortest_A": 3.57}, "Ru-Ta": {"shortest_A": 2.47, "within_3.48_A": {"per_nm2": 47.3, "mean_A": 2.93}}}, "atoms_at_the_interface": {"lower Ru": {"Ru": {"atoms": 9, "mean_bader_charge_e": -0.34}}, "Ta2N": {"Ta": {"atoms": 7, "mean_bader_charge_e": 1.33}}}}, "Ta2N | upper Ru": {"spacing_of_the_two_first_layers_A": 2.25, "their_ranges_of_heights_A": [0.03, 0.13], "pairs_of_the_two_materials": {"N-Ru": {"shortest_A": 3.57}, "Ta-Ru": {"shortest_A": 2.47, "within_3.48_A": {"per_nm2": 47.3, "mean_A": 2.93}}}, "atoms_at_the_interface": {"Ta2N": {"Ta": {"atoms": 7, "mean_bader_charge_e": 1.33}}, "upper Ru": {"Ru": {"atoms": 9, "mean_bader_charge_e": -0.34}}}}, "the leads' deeper relaxed planes": {"lower Ru": {"Ru": {"atoms": 18, "mean_bader_charge_e": 0.0}}, "upper Ru": {"Ru": {"atoms": 18, "mean_bader_charge_e": 0.0}}}, "net_bader_charge_e_per_nm2": {"lower Ru": -5.4, "Ta2N": 10.8, "upper Ru": -5.4}}, "structure": {"about": "The relaxed slab. Its first 18 atoms and its next 18 are perfect crystal, which the lower and the upper lead continue.", "cell_A": [[8.1195, 0.0, 0.0], [-4.0598, 7.0317, 0.0], [0.0, 0.0, 43.0]], "atoms_A": [["Ru", 0.0, 0.0, 8.63], ["Ru", -1.353, 2.344, 8.63], ["Ru", -2.707, 4.688, 8.63], ["Ru", 2.707, 0.0, 8.63], ["Ru", 1.353, 2.344, 8.63], ["Ru", 0.0, 4.688, 8.63], ["Ru", 5.413, 0.0, 8.63], ["Ru", 4.06, 2.344, 8.63], ["Ru", 2.707, 4.688, 8.63], ["Ru", -2.707, 6.25, 6.5], ["Ru", 0.0, 1.563, 6.5], ["Ru", -1.353, 3.907, 6.5], ["Ru", 0.0, 6.25, 6.5], ["Ru", 2.707, 1.563, 6.5], ["Ru", 1.353, 3.907, 6.5], ["Ru", 2.707, 6.25, 6.5], ["Ru", 5.413, 1.563, 6.5], ["Ru", 4.06, 3.907, 6.5], ["Ru", 5.04, 2.011, 33.416], ["Ru", 3.686, 4.355, 33.416], ["Ru", 2.333, 6.699, 33.416], ["Ru", -0.373, 2.011, 33.416], ["Ru", -1.727, 4.355, 33.416], ["Ru", -3.08, 6.699, 33.416], ["Ru", 2.333, 2.011, 33.416], ["Ru", 0.98, 4.355, 33.416], ["Ru", -0.373, 6.699, 33.416], ["Ru", 3.686, 2.792, 35.546], ["Ru", 2.333, 5.136, 35.546], ["Ru", 5.04, 0.448, 35.546], ["Ru", 6.393, 2.792, 35.546], ["Ru", 5.04, 5.136, 35.546], ["Ru", 7.746, 0.448, 35.546], ["Ru", 0.98, 2.792, 35.546], ["Ru", -0.373, 5.136, 35.546], ["Ru", 2.333, 0.448, 35.546], ["Ru", -2.752, 6.172, 15.086], ["Ru", 0.089, 1.562, 15.085], ["Ru", -1.358, 3.966, 15.031], ["Ru", 0.056, 6.223, 15.035], ["Ru", 2.796, 1.466, 14.958], ["Ru", 1.303, 3.871, 15.034], ["Ru", 2.663, 6.328, 15.086], ["Ru", 5.449, 1.692, 14.963], ["Ru", 3.93, 3.873, 14.962], ["Ru", 0.0, -0.001, 12.876], ["Ru", -1.313, 2.358, 12.871], ["Ru", 5.376, 4.689, 12.879], ["Ru", -1.36, 6.989, 12.869], ["Ru", 1.371, 2.311, 12.879], ["Ru", 0.001, 4.687, 12.894], ["Ru", 5.433, 0.031, 12.88], ["Ru", 4.06, 2.342, 12.859], ["Ru", 2.675, 4.715, 12.871], ["Ru", -2.712, 6.245, 10.758], ["Ru", 0.007, 1.56, 10.758], ["Ru", -1.358, 3.914, 10.763], ["Ru", 0.01, 6.251, 10.763], ["Ru", 2.709, 1.55, 10.751], ["Ru", 1.35, 3.898, 10.763], ["Ru", 2.705, 6.257, 10.757], ["Ru", 5.423, 1.569, 10.751], ["Ru", 4.049, 3.909, 10.751], ["Ta", 4.751, 4.055, 17.288], ["Ta", 1.784, 5.016, 17.262], ["Ta", -1.172, 6.071, 17.26], ["Ta", 0.004, 0.001, 17.289], ["Ta", 5.198, 0.892, 17.289], ["Ta", 2.237, 2.089, 17.288], ["Ta", -0.604, 2.983, 17.261], ["N", 5.79, 2.643, 18.578], ["N", 2.946, 3.692, 18.581], ["N", 0.003, 4.69, 18.538], ["N", -2.897, 5.706, 18.623], ["N", 2.336, 6.694, 18.621], ["N", 3.458, 0.7, 18.581], ["N", 0.572, 1.671, 18.625], ["Ta", -1.731, 4.354, 19.845], ["Ta", 3.487, 5.355, 19.847], ["Ta", 0.581, 6.358, 19.848], ["Ta", 1.747, 0.343, 19.845], ["Ta", 6.955, 1.343, 19.847], ["Ta", 4.065, 2.344, 19.838], ["Ta", 1.165, 3.356, 19.846], ["Ta", 4.642, 4.014, 22.202], ["Ta", 1.748, 5.031, 22.199], ["Ta", -1.158, 6.034, 22.2], ["Ta", 0.001, 0.004, 22.202], ["Ta", 5.224, 1.002, 22.2], ["Ta", 2.325, 2.013, 22.209], ["Ta", -0.566, 3.015, 22.2], ["N", 5.817, 2.687, 23.422], ["N", 2.931, 3.657, 23.466], ["N", -0.006, 4.695, 23.425], ["N", -2.893, 5.683, 23.424], ["N", 2.326, 6.698, 23.509], ["N", 3.443, 0.665, 23.465], ["N", 0.599, 1.714, 23.469], ["Ta", -1.734, 4.356, 24.758], ["Ta", 3.502, 5.318, 24.787], ["Ta", 0.545, 6.373, 24.785], ["Ta", 1.638, 0.303, 24.759], ["Ta", 6.993, 1.374, 24.785], ["Ta", 4.152, 2.268, 24.759], ["Ta", 1.19, 3.466, 24.758], ["Ru", 3.597, 2.889, 27.09], ["Ru", 2.277, 5.164, 27.012], ["Ru", 5.089, 0.484, 27.013], ["Ru", 6.304, 2.793, 26.961], ["Ru", 5.084, 5.214, 26.961], ["Ru", 7.75, 0.39, 27.015], ["Ru", 0.944, 2.662, 27.083], ["Ru", -0.331, 5.058, 26.961], ["Ru", 2.463, 0.481, 27.084], ["Ru", 5.022, 2.043, 29.167], ["Ru", 3.692, 4.397, 29.177], ["Ru", 2.332, 6.699, 29.153], ["Ru", -0.413, 1.997, 29.175], ["Ru", -1.727, 4.356, 29.17], ["Ru", -3.043, 6.698, 29.168], ["Ru", 2.333, 2.012, 29.188], ["Ru", 0.96, 4.324, 29.166], ["Ru", -0.342, 6.671, 29.176], ["Ru", 3.683, 2.805, 31.296], ["Ru", 2.323, 5.135, 31.284], ["Ru", 5.043, 0.457, 31.283], ["Ru", 6.386, 2.795, 31.289], ["Ru", 5.045, 5.141, 31.289], ["Ru", 7.751, 0.441, 31.283], ["Ru", 0.97, 2.785, 31.296], ["Ru", -0.372, 5.13, 31.29], ["Ru", 2.344, 0.446, 31.295]]}, "run_times": ["r²SCAN relaxation of a bulk crystal, in our DFT code (2 atoms): 8 s on 8 vCPUs (AMD EPYC).", "r²SCAN relaxation of a bulk crystal, in our DFT code (3 atoms): 16 s on 16 vCPUs (Intel Xeon).", "r²SCAN relaxation of the bulk crystals on their common plane lattice, in our DFT code (3 atoms): 35 s on 16 vCPUs (AMD EPYC).", "search for the stack's forms with the learned potentials PET-MAD-XS and PET-MAD, 2 runs (132 atoms): 354 to 638 s each on 16 vCPUs (AMD EPYC).", "r²SCAN relaxation of the stack, in our DFT code, 3 runs (132 atoms): 42 to 48 s each on one H200.", "r²SCAN single point, in our DFT code, 4 runs (45 to 132 atoms): 28 to 104 s each on one H200.", "r²SCAN relaxation of one of the parted halves, in our DFT code, 2 runs (45 to 87 atoms): 8 to 14 s each on one H200.", "PBEsol relaxation of a bulk crystal, in our DFT code (2 atoms): 10 s on 8 vCPUs (AMD EPYC).", "PBEsol single point, in our DFT code, 3 runs (45 to 132 atoms): 14 to 51 s each on one H200.", "RPBE relaxation of a bulk crystal, in our DFT code (2 atoms): 10 s on 8 vCPUs (AMD EPYC).", "RPBE single point, in our DFT code, 3 runs (45 to 132 atoms): 15 to 54 s each on one H200.", "r²SCAN transmission in our DFT code, 2 runs (231 atoms): 129 to 130 s each on one H200.", "PBEsol transmission in our DFT code (231 atoms): 112 s on one H200.", "LAK transmission in our DFT code (231 atoms): 149 s on one H200."]}